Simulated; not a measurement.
{"formula": "Cu2Zn3(SO4)2(OH)6·4H2O", "space_group": "P-1", "property": "orbital make-up of the electronic states", "method": {"name": "r²SCAN+U (U = 3 eV on Cu), with Löwdin's projections of the states", "program": "our DFT code", "known_error": "In our tests on eleven compounds of Cr to Ni, VASP's U, which acts on other orbitals than our DFT code's, gave the d states 1 to 9 points more of the valence edge, in one made the lowest empty state another band's, and moved the d states' centre up by up to 0.4 eV and the anion's p down by up to 0.6 in the five where those were compared, while another choice of orbitals often changes a share by 10 to 60% of itself."}, "notes": ["Our DFT code projects the states on free atoms' orbitals, made orthogonal by Löwdin's method, and our own script averages over energy, so counts and shares are approximate.", "A shell's centre is the mean energy of the middle 80% of its filled states, over all its element's atoms, and its marks are the means around their 10% and 90% points. Its count includes its share of the bonds, so a formally empty shell has one too.", "What a shell has below the lowest energy that is counted, as in the 2s bands of N, O and F, is left out, so its count can be short.", "In our tests against measurement (in arXiv:1505.05245 and arXiv:2007.11150), r²SCAN put the d states of Zn and Cd 1.6 to 3.2 eV too high.", "Energies are from the valence-band top, and states are counted down to −12 eV, or −17 for Zn 3d. A shell may have gaps between its marks, so its centre is a mean and needn't be a level. Weight in a distant band can pull a mark far out, and the centre too.", "The U lowers the filled states of the shell that it acts on and raises the empty ones, so these figures depend on its size.", "The shares of the highest filled and the lowest empty state are means over any states that are degenerate with them. Those within 0.3 eV can differ, since a flatter band nearby can outweigh that state.", "The rest of the states lies in shells that aren't named, such as most elements' outer s, or in no orbital, as between the atoms. Most metals' empty p shells aren't projected on, so their neighbours' counts and shares take in part of that weight.", "The remaining notes are on the crystal's structure and ground state.", "In our tests on ten oxides and oxychlorides of divalent Cu, the gap in r²SCAN with a U missed measured ones by 0.4 eV on average, and was from 1.0 too narrow to 0.4 too wide.", "r²SCAN+U can choose the wrong magnetic order, or give one to a crystal that really has none."], "caution": "The crystal's structure or ground state is in some doubt; see the notes after the results.", "structure": {"cell": {"a": 5.387, "b": 6.343, "c": 10.491, "alpha": 94.89, "beta": 89.27, "gamma": 90.38}, "sites": [["Cu", "1a", 0, 0, 0], ["Cu", "1c", 0, 0.5, 0], ["Zn", "1b", 0, 0, 0.5], ["Zn", "2i", 0.4892, 0.7499, 0.0048], ["H", "2i", 0.107, 0.7877, 0.1803], ["H", "2i", 0.1852, 0.3335, 0.6371], ["H", "2i", 0.2169, 0.647, 0.4341], ["H", "2i", 0.3239, 0.499, 0.8215], ["H", "2i", 0.3073, 0.9895, 0.8186], ["H", "2i", 0.3462, 0.7293, 0.5652], ["H", "2i", 0.4158, 0.1987, 0.5864], ["S", "2i", 0.2293, 0.2976, 0.2801], ["O", "2i", 0.0683, 0.4725, 0.3334], ["O", "2i", 0.1361, 0.7658, 0.0892], ["O", "2i", 0.1481, 0.0953, 0.3281], ["O", "2i", 0.2077, 0.2756, 0.1376], ["O", "2i", 0.2439, 0.1894, 0.6183], ["O", "2i", 0.283, 0.7745, 0.4837], ["O", "2i", 0.32, 0.4846, 0.9125], ["O", "2i", 0.3214, 0.9966, 0.9105], ["O", "2i", 0.4904, 0.3464, 0.3134]], "relaxed_in": "r²SCAN+U (U = 3 eV on Cu)", "starting_structure": "a measured one from the Crystallography Open Database"}, "values": {"filled_shells": {"Cu 3d": {"electrons_per_atom": 9.2, "centre_eV": -3.1, "lower_mark_eV": -5.6, "upper_mark_eV": -1.3}, "Zn 3d": {"electrons_per_atom": 10.0, "centre_eV": -4.15, "lower_mark_eV": -5.6, "upper_mark_eV": -2.2}, "H 1s": {"electrons_per_atom": 0.3, "centre_eV": -7.34, "lower_mark_eV": -9.0, "upper_mark_eV": -4.1}, "S 3p": {"electrons_per_atom": 1.2, "centre_eV": -6.56, "lower_mark_eV": -7.9, "upper_mark_eV": -3.8}, "O 2p": {"electrons_per_atom": 5.1, "centre_eV": -3.82, "lower_mark_eV": -7.6, "upper_mark_eV": -1.0}}, "shares_within_0.3_eV_of_the_valence_band_top_percent": {"O 2p": 72, "Cu 3d": 15, "Zn 3d": 10, "the rest": 2}, "shares_within_0.3_eV_of_the_conduction_band_bottom_percent": {"Cu 3d": 69, "O 2p": 26, "H 1s": 1, "the rest": 5}, "shares_of_the_highest_filled_state_percent": {"O 2p": 73, "Zn 3d": 19, "Cu 3d": 6, "the rest": 1}, "shares_of_the_lowest_empty_state_percent": {"Cu 3d": 69, "O 2p": 25, "H 1s": 1, "the rest": 5}}, "ground_state": {"method": "r²SCAN+U", "program": "our DFT code", "energy_above_hull_meV_per_atom": 0, "magnetic_order": "ferrimagnetic"}, "notes_on_the_results": {"notes": ["The remaining notes are on the crystal's structure and ground state.", "Its opposed Cu moments are equal, as in an antiferromagnet, and it counts as ferrimagnetic only because no symmetry relates their sites.", "The electrons with a U may settle in several states, and this is the lowest that a search found in this cell."]}, "run_times": {"this_property": ["Our DFT code, r²SCAN+U single point with density of states (39 atoms, 60 k-points, 594-point k-mesh for the density of states, spin-polarised): 3.0 min on 16 vCPUs (AMD EPYC)."]}}